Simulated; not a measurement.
{"formula": "RhAuGa4", "space_group": "Imma", "property": "Bader charges", "method": {"name": "r²SCAN, with Bader's analysis of the density", "program": "our DFT code", "known_error": "In our tests on over 100 crystals, our DFT code's and VASP's mean charges of an element differed by 0.01 e in the median, and by about 0.3 e at most, in perchlorates, where our DFT code's match a calculation with all the electrons."}, "notes": ["A Bader charge is not an oxidation state: in a salt it's usually smaller, and in an alloy it also counts how the atoms share the space.", "Our own script averages the atoms' charges, and gives any maximum of the density on a bond between two like atoms of a non-metal or metalloid to those atoms.", "Electrons between the atoms, as in an electride, count as an atom's unless the density has a maximum there.", "The values leave out spin–orbit coupling."], "values": {"mean_charges_e": {"Rh": -1.08, "Au": -1.08, "Ga": 0.54}, "mean_basin_volumes_Å3": {"Rh": 20.4, "Au": 24.5, "Ga": 15.3}}, "structure": {"cell": {"a": 5.881, "b": 6.218, "c": 11.623}, "sites": [["Rh", "4e", 0, 0.25, 0.1191], ["Au", "4e", 0, 0.25, 0.6323], ["Ga", "8f", 0.2387, 0, 0], ["Ga", "8g", 0.25, 0.0279, 0.25]], "relaxed_in": "r²SCAN", "starting_structure": "a calculated one from the Alexandria database"}, "ground_state": {"method": "r²SCAN", "program": "our DFT code", "energy_above_hull_meV_per_atom": 33, "magnetic_order": "none"}, "notes_on_the_results": {"notes": ["The remaining notes are on the crystal's structure and ground state.", "The crystal's relaxation began in space group C2/m with 12 atoms in the primitive cell, and ended within 0.03 Å of the higher symmetry of space group Imma."]}, "run_times": {"this_property": ["Our DFT code, r²SCAN single point with Bader charges (12 atoms, 432 k-points): 22 s on 16 vCPUs (AMD EPYC)."]}}